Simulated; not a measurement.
{"formula": "RbIn2TiBr6", "space_group": "P-1", "property": "a calculation that gave no result", "of": {"calculation": "magnetocrystalline anisotropy", "settings": {"functional": "r2SCAN", "self-consistent": false}}, "method": {"name": "magnetocrystalline anisotropy, for the crystal as relaxed in r²SCAN+U+rVV10 (U = 1.4 eV on Ti)", "program": "dft"}, "notes": ["The remaining notes are on the crystal's structure and ground state.", "In our tests on five chlorides and bromides, the gap in r²SCAN with a U was up to 1.5 eV too narrow.", "r²SCAN+U+rVV10 can choose the wrong magnetic order, or give one to a crystal that really has none.", "A U can give moments to a compound with one d electron that really has none, as it does the metal SrVO₃, and VO₂, whose ions really pair.", "With a U, an order of the d orbitals can distort a crystal far more than it really does."], "caution": "The crystal's structure or ground state is in some doubt; see the notes after the results.", "structure": {"cell": {"a": 7.366, "b": 7.392, "c": 7.421, "alpha": 70.27, "beta": 69.88, "gamma": 70.72}, "sites": [["Rb", "1a", 0, 0, 0], ["In", "2i", 0.2642, 0.2836, 0.2567], ["Ti", "1h", 0.5, 0.5, 0.5], ["Br", "2i", 0.178, 0.6695, 0.3745], ["Br", "2i", 0.3237, 0.6233, 0.8236], ["Br", "2i", 0.3789, 0.1818, 0.6675]], "relaxed_in": "r²SCAN+U+rVV10 (U = 1.4 eV on Ti)", "starting_structure": "a calculated one from the Alexandria database"}, "ground_state": {"method": "r²SCAN+U+rVV10", "program": "dft", "energy_above_hull_meV_per_atom": 47, "magnetic_order": "ferromagnetic", "kind_of_order_is_decided_in_this_method": false}, "notes_on_the_results": {"notes": ["The anisotropy is not settled, since second variation couldn't be solved, and self-consistent runs alone aren't made for an order of so low a symmetry. The finest k-mesh has 60 points, with a smearing of 0.05 eV.", "The remaining notes are on the crystal's structure and ground state.", "The crystal's relaxation moved far from the starting structure.", "The crystal's relaxation began in space group R3 with 10 atoms in the primitive cell, and didn't keep that symmetry.", "The magnetic order is undecided, since the lowest states are too close to rank with confidence. The spins lie 7.4 Å or more apart and hardly couple, so they would be paramagnetic at all but the lowest temperatures.", "The gap depends on the order: in r²SCAN+U+rVV10 and on the same k-points, another state, with opposed spins and no net moment, has a gap that is 0.30 eV wider."]}, "run_times": {"this_calculation": ["r²SCAN single point with force-theorem magnetic anisotropy, stopped by an error (10 atoms, 3×3×3 k-mesh, spin-polarised): 42 s on 16 vCPUs (AMD EPYC).", "r²SCAN single point (10 atoms, 3×3×3 k-mesh, spin-polarised): 2.3 min on 4 vCPUs (Intel Xeon).", "r²SCAN single point (10 atoms, 60 k-points, spin-polarised): 49 s on 16 vCPUs (Intel Xeon).", "pymatgen, Ewald sums of magnetic dipoles: 1 s on 4 vCPUs (Intel Xeon).", "Together these used 33 vCPU-minutes."]}}